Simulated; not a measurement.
{"formula": "TaMnB3", "space_group": "Cmcm", "property": "altermagnetism and spin splitting", "method": {"name": "r²SCAN", "program": "dft", "known_error": "Its classing of a given order agreed with a second analysis for all 137 antiferromagnets in our tests, so it is as sure as the calculated order and structure."}, "notes": ["The values leave out spin–orbit coupling.", "The remaining notes are on the crystal's structure and ground state.", "r²SCAN can give a metal moments that are too large, or that the real one lacks, and can choose the wrong order."], "structure": {"cell": {"a": 3.197, "b": 18.258, "c": 3.049}, "sites": [["Ta", "4c", 0, 0.0739, 0.25], ["Mn", "4c", 0, 0.7943, 0.25], ["B", "4c", 0, 0.3749, 0.25], ["B", "4c", 0, 0.4752, 0.25], ["B", "4c", 0, 0.677, 0.25]], "relaxed_in": "r²SCAN", "starting_structure": "a calculated one from the Open Quantum Materials Database"}, "values": {"is_altermagnet": false, "largest_spin_moment_within_a_sphere_μB": 2.25}, "ground_state": {"method": "r²SCAN", "program": "dft", "energy_above_hull_meV_per_atom": 16, "magnetic_order": "antiferromagnetic"}, "notes_on_the_results": {"notes": ["In the calculated order, spins are parallel out to 7.08 Å, and opposed in all of the Mn–Mn pairs at 7.66 Å and in none at 7.95 Å. The real crystal's pattern can be another.", "It isn't an altermagnet, since a translation takes one spin's atoms to the other's, which makes the two spins' bands the same at every k-point. None of the orders that were searched is one."]}}